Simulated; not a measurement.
{"material": "Cr(110) on Sr-ended SrHfO₃(010) (orthorhombic perovskite structure)", "family": "metal films on oxides and halides", "design": {"metal": "Cr(110)", "substrate": "SrHfO3(010):Sr"}, "interface": "Cr(110) on Sr-ended SrHfO₃(010) (orthorhombic perovskite structure)", "metal_structure": "bcc", "model": "A clean film on a clean face, at 0 K. It is strained to a common cell with at least six of its atoms to a layer, and never to a smaller one or a multiple of that, even where the two lattices match, so it usually meets the face at many different sites. The work of adhesion is the work to part them, or twice the metal's surface energy if that is less. The contact angle follows from it by the Young–Dupré equation.", "method": "r²SCAN+rVV10 with PAW at 450 eV, in our DFT code. The learned potential PET-MAD searched for the face's reconstruction and the film's placing, and DFT relaxed the lowest that it found, with the ceramic's lower half held and the film's outer layers rigid. There is no dipole correction. Each material's crystal and surface energy, and an insulator's band edges, were calculated once beforehand, and aren't among this design's timed runs.", "check_against_measurements": {"summary": "The work of adhesion was compared with published wetting, mostly read at second hand (Harding 1970, Ogino 1973, Li 1992, Gladkikh 2015, and others). Nearly all is of liquid drops, whose works were divided by 0.78, the median ratio of the liquids' measured tensions to the calculated surface energies. On 46 pairs, changes were 0.73 J/m² off, against 0.84 for predicting none, but changes of substrate alone were no better than predicting none, and Fe, Co and Ni on silica came out about 1 J/m² too low. So the least change is supported only for a change of metal. A single contact angle, fitted to all pairs, does better, at 0.60. Pairs that reacted in the laboratory were left out, though some are allowed here, such as Ti on MgO. The angle was not scored, and the height and the barrier are unchecked. Three pairs that were found later, on Y₂O₃ and BaTiO₃, were missed by 0.4 to 0.6 J/m², and leave those figures nearly as they are. Only 16 of the listed crystals were compared, so the rest are unchecked, as are films of Sb, Bi and compounds.", "properties": {"work of adhesion": {"bar": "missed, with an error in a change of 0.73 J/m² where at most 0.45 was allowed, and 73% of signs right where 80% were needed", "least_change_taken_as_resolved": "0.8 J/m²"}}, "failed": {"a work of adhesion's change between two substrates": "an error in a change of 0.68 J/m², against a bar of 0.45 and 0.60 for predicting no change"}}, "warnings": ["This face's ending names its highest atoms, or an ionic crystal's highest cation, which needn't make up its whole outer plane.", "This method makes chromium far too magnetic, with 2.4 to 2.8 μB inside test films and a lattice constant of 2.945 Å in our DFT code, and 2.7 μB and 2.950 Å for the crystal in VASP, against a measured 0.62 μB and 2.884 Å (as quoted by Harris-Lee et al. 2021, arXiv:2103.02532). Held nonmagnetic, in cells of other strains, its surface energy was a quarter higher, and its work to part about 0.1 J/m² higher on three oxides and 1.0 higher on one nitride. So its values needn't be real chromium's.", "The pair was screened for reactions by a potential with no spin, which can miss this metal's."], "work_of_adhesion_J_per_m2": 1.12, "work_to_part_J_per_m2": 1.12, "work_to_part_before_sides_relax_J_per_m2": 1.9, "work_to_part_by_PET_MAD_J_per_m2": 1.01, "given_back_as_sides_relax_J_per_m2": {"film": 0.58, "ceramic": 0.2}, "contact_angle_degrees": 130, "metal_surface_energy_J_per_m2": 3.13, "ceramic_surface_energy_mean_of_both_faces_J_per_m2": 1.52, "first_layer_above_highest_ceramic_atom_angstrom": 2.4, "first_layer_to_nearest_ceramic_atom": {"Cr–Sr": {"least_angstrom": 3.05, "mean_angstrom": 3.22, "film_atoms": 16, "film_atoms_near_the_least": 14, "near_means_within_angstrom": 0.35}, "Cr–O": {"least_angstrom": 2.0, "mean_angstrom": 2.95, "film_atoms": 16, "film_atoms_near_the_least": 6, "near_means_within_angstrom": 0.35}, "Cr–Hf": {"least_angstrom": 4.06, "mean_angstrom": 4.74, "film_atoms": 16, "film_atoms_near_the_least": 6, "near_means_within_angstrom": 0.35}}, "in_the_top_angstrom_of_a_cell_of_the_bare_face": "2 O and 2 Sr", "area_angstrom2": 99.8, "film_principal_strains": [0.0361, -0.0185], "angle_as_laid_between_film_shortest_in_plane_bond_and_face_shortest_repeat_degrees": 33.8, "k_mesh": [5, 2, 1], "electron_barrier_with_HSE06_edges_eV": 1.91, "ceramic_HSE06_gap_on_its_mesh_eV": 5.88, "barrier_range_over_the_middle_atoms_eV": 0.77, "barrier_definition": "The bulk's HSE06 conduction edge, lined up on the electrostatic potential at the slab's middle atoms, less the slab's r²SCAN+rVV10 Fermi level. The range is the span of those atoms' line-ups. That span is between single sites of a thin, relaxed slab, and isn't the mean's error. In 173 test designs the innermost atoms alone moved the mean by at most about 0.25 eV.", "bulk_HSE06_and_r2SCAN_edges_seconds_on_16_CPUs": 79, "crystals": ["SrHfO₃ is indexed in Pnma, with a = 5.781 Å, b = 8.139 Å, c = 5.754 Å, as DFT relaxed it. It started from the Materials Project's entry mp-3378, which PET-MAD relaxed first."], "structure_relaxed_by_PET_MAD": {"cell_angstrom": [[0.0, 5.781, 0.0], [-17.261, 0.0, 0.0], [0.0, 0.0, 25.703]], "elements": ["Sr", "Sr", "Sr", "Sr", "Sr", "Sr", "O", "O", "O", "O", "O", "O", "O", "O", "O", "O", "O", "O", "Hf", "Hf", "Hf", "Hf", "Hf", "Hf", "O", "O", "O", "O", "O", "O", "Sr", "Sr", "Sr", "Sr", "Sr", "Sr", "O", "O", "O", "O", "O", "O", "O", "O", "O", "O", "O", "O", "Hf", "Hf", "Hf", "Hf", "Hf", "Hf", "O", "O", "O", "O", "O", "O", "Cr", "Cr", "Cr", "Cr", "Cr", "Cr", "Cr", "Cr", "Cr", "Cr", "Cr", "Cr", "Cr", "Cr", "Cr", "Cr", "Cr", "Cr", "Cr", "Cr", "Cr", "Cr", "Cr", "Cr", "Cr", "Cr", "Cr", "Cr", "Cr", "Cr", "Cr", "Cr", "Cr", "Cr", "Cr", "Cr", "Cr", "Cr", "Cr", "Cr", "Cr", "Cr", "Cr", "Cr", "Cr", "Cr", "Cr", "Cr", "Cr", "Cr", "Cr", "Cr", "Cr", "Cr", "Cr", "Cr", "Cr", "Cr", "Cr", "Cr", "Cr", "Cr", "Cr", "Cr"], "positions_angstrom": [[-11.459, 0.042, 11.633], [-5.87, 0.029, 11.632], [-0.078, 0.021, 11.618], [-8.516, 2.921, 11.633], [-2.928, 2.932, 11.633], [-14.304, 2.914, 11.617], [-5.693, 2.7, 11.86], [-0.403, 2.677, 11.874], [-11.671, 3.19, 11.861], [-8.691, 5.595, 11.861], [-2.711, 6.08, 11.862], [-13.982, 5.567, 11.872], [-9.93, 1.614, 10.022], [-4.126, 1.631, 9.836], [-15.722, 1.492, 10.079], [-10.26, 4.521, 9.836], [-4.455, 4.502, 10.021], [-15.926, 4.381, 10.078], [-8.687, -0.014, 9.779], [-2.896, 0.022, 9.779], [-14.39, -0.054, 9.809], [-11.492, 2.911, 9.777], [-5.701, 2.875, 9.779], [-17.258, 2.836, 9.806], [-7.077, 1.321, 9.661], [-1.283, 1.277, 9.459], [-12.821, 1.315, 9.673], [-7.308, 4.214, 9.665], [-1.563, 4.206, 9.676], [-13.102, 4.171, 9.46], [-8.598, 2.738, 7.725], [-2.844, 2.738, 7.725], [-14.352, 2.738, 7.725], [-5.786, 5.629, 7.725], [-0.032, 5.629, 7.725], [-11.54, 5.629, 7.725], [-9.036, 0.087, 7.725], [-3.282, 0.087, 7.725], [-14.79, 0.087, 7.725], [-11.102, 2.977, 7.725], [-5.348, 2.977, 7.725], [-16.856, 2.977, 7.725], [-7.269, 4.258, 6.043], [-1.515, 4.258, 6.043], [-13.023, 4.258, 6.043], [-7.115, 1.368, 6.042], [-1.362, 1.368, 6.042], [-12.869, 1.368, 6.042], [-11.451, 2.867, 5.801], [-5.697, 2.867, 5.801], [-17.205, 2.867, 5.801], [-8.687, 5.758, 5.801], [-2.933, 5.758, 5.801], [-14.44, 5.758, 5.801], [-10.18, 4.439, 5.5], [-4.426, 4.439, 5.5], [-15.933, 4.439, 5.5], [-9.958, 1.549, 5.503], [-4.205, 1.549, 5.503], [-15.712, 1.549, 5.503], [-14.126, 5.58, 13.754], [-8.808, 5.614, 13.756], [-5.043, 5.258, 14.468], [-17.951, 5.264, 14.481], [-13.699, 8.159, 14.48], [-9.346, 8.143, 14.468], [-5.579, 8.495, 13.761], [-17.524, 8.482, 13.748], [-15.805, 6.801, 14.386], [-11.514, 6.887, 14.48], [-7.18, 6.811, 14.44], [-2.847, 6.056, 13.758], [-15.835, 3.917, 14.382], [-11.541, 3.166, 13.756], [-7.198, 3.914, 14.442], [-2.863, 3.994, 14.481], [-15.789, 5.362, 16.244], [-11.509, 5.292, 16.222], [-7.221, 5.364, 16.269], [-2.87, 5.315, 16.225], [-15.858, 8.251, 16.247], [-11.511, 8.206, 16.225], [-7.164, 8.256, 16.267], [-2.876, 8.182, 16.223], [-13.661, 6.747, 16.205], [-9.362, 6.752, 16.206], [-4.981, 6.775, 16.175], [-18.02, 6.777, 16.176], [-13.627, 3.888, 16.175], [-9.404, 3.884, 16.175], [-5.021, 3.861, 16.206], [-17.982, 3.857, 16.204], [-13.667, 5.333, 18.121], [-9.352, 5.333, 18.121], [-5.036, 5.333, 18.121], [-17.982, 5.333, 18.121], [-13.667, 8.224, 18.121], [-9.352, 8.224, 18.121], [-5.036, 8.224, 18.121], [-17.982, 8.224, 18.121], [-15.825, 6.779, 18.121], [-11.51, 6.779, 18.121], [-7.194, 6.779, 18.121], [-2.879, 6.779, 18.121], [-15.825, 3.888, 18.121], [-11.51, 3.888, 18.121], [-7.194, 3.888, 18.121], [-2.879, 3.888, 18.121], [-15.825, 5.333, 20.203], [-11.51, 5.333, 20.203], [-7.194, 5.333, 20.203], [-2.879, 5.333, 20.203], [-15.825, 8.224, 20.203], [-11.51, 8.224, 20.203], [-7.194, 8.224, 20.203], [-2.879, 8.224, 20.203], [-13.667, 6.779, 20.204], [-9.352, 6.779, 20.204], [-5.036, 6.779, 20.204], [-17.982, 6.779, 20.204], [-13.667, 3.888, 20.204], [-9.352, 3.888, 20.204], [-5.036, 3.888, 20.204], [-17.982, 3.888, 20.204]]}, "structure_relaxed_by_DFT": {"cell_angstrom": [[0.0, 5.781, 0.0], [-17.261, 0.0, 0.0], [0.0, 0.0, 25.703]], "elements": ["Sr", "Sr", "Sr", "Sr", "Sr", "Sr", "O", "O", "O", "O", "O", "O", "O", "O", "O", "O", "O", "O", "Hf", "Hf", "Hf", "Hf", "Hf", "Hf", "O", "O", "O", "O", "O", "O", "Sr", "Sr", "Sr", "Sr", "Sr", "Sr", "O", "O", "O", "O", "O", "O", "O", "O", "O", "O", "O", "O", "Hf", "Hf", "Hf", "Hf", "Hf", "Hf", "O", "O", "O", "O", "O", "O", "Cr", "Cr", "Cr", "Cr", "Cr", "Cr", "Cr", "Cr", "Cr", "Cr", "Cr", "Cr", "Cr", "Cr", "Cr", "Cr", "Cr", "Cr", "Cr", "Cr", "Cr", "Cr", "Cr", "Cr", "Cr", "Cr", "Cr", "Cr", "Cr", "Cr", "Cr", "Cr", "Cr", "Cr", "Cr", "Cr", "Cr", "Cr", "Cr", "Cr", "Cr", "Cr", "Cr", "Cr", "Cr", "Cr", "Cr", "Cr", "Cr", "Cr", "Cr", "Cr", "Cr", "Cr", "Cr", "Cr", "Cr", "Cr", "Cr", "Cr", "Cr", "Cr", "Cr", "Cr"], "positions_angstrom": [[-11.472, 0.091, 11.518], [-5.854, 0.033, 11.629], [-0.115, 0.044, 11.6], [-8.531, 2.924, 11.629], [-2.913, 2.982, 11.518], [-14.27, 2.935, 11.6], [-5.751, 2.671, 11.862], [-0.445, 2.656, 11.836], [-11.686, 3.238, 11.829], [-8.633, 5.562, 11.862], [-2.698, 6.128, 11.829], [-13.939, 5.547, 11.836], [-9.912, 1.63, 10.019], [-4.124, 1.653, 9.801], [-15.704, 1.517, 10.082], [-10.26, 4.544, 9.801], [-4.473, 4.521, 10.019], [-15.941, 4.407, 10.082], [-8.668, -0.014, 9.796], [-2.894, 0.043, 9.792], [-14.389, -0.047, 9.825], [-11.491, 2.934, 9.792], [-5.716, 2.876, 9.796], [-17.257, 2.843, 9.825], [-7.066, 1.308, 9.629], [-1.282, 1.288, 9.429], [-12.818, 1.328, 9.642], [-7.319, 4.199, 9.63], [-1.566, 4.218, 9.643], [-13.103, 4.179, 9.43], [-8.598, 2.738, 7.725], [-2.844, 2.738, 7.725], [-14.352, 2.738, 7.725], [-5.786, 5.629, 7.725], [-0.032, 5.629, 7.725], [-11.54, 5.629, 7.725], [-9.036, 0.087, 7.725], [-3.282, 0.087, 7.725], [-14.79, 0.087, 7.725], [-11.102, 2.977, 7.725], [-5.348, 2.977, 7.725], [-16.856, 2.977, 7.725], [-7.269, 4.258, 6.043], [-1.515, 4.258, 6.043], [-13.023, 4.258, 6.043], [-7.115, 1.368, 6.042], [-1.362, 1.368, 6.042], [-12.869, 1.368, 6.042], [-11.451, 2.867, 5.801], [-5.697, 2.867, 5.801], [-17.205, 2.867, 5.801], [-8.687, 5.758, 5.801], [-2.933, 5.758, 5.801], [-14.44, 5.758, 5.801], [-10.18, 4.439, 5.5], [-4.426, 4.439, 5.5], [-15.933, 4.439, 5.5], [-9.958, 1.549, 5.503], [-4.205, 1.549, 5.503], [-15.712, 1.549, 5.503], [-13.807, 5.409, 13.831], [-9.189, 5.39, 13.845], [-5.031, 5.306, 14.533], [-17.973, 5.302, 14.545], [-13.673, 8.192, 14.545], [-9.354, 8.197, 14.533], [-5.195, 8.28, 13.845], [-17.838, 8.299, 13.831], [-15.845, 6.804, 14.487], [-11.497, 6.668, 14.471], [-7.177, 6.798, 14.533], [-2.88, 6.527, 13.84], [-15.801, 3.913, 14.487], [-11.505, 3.636, 13.84], [-7.208, 3.907, 14.533], [-2.888, 3.777, 14.472], [-15.803, 5.322, 16.506], [-11.507, 5.266, 16.416], [-7.203, 5.32, 16.524], [-2.876, 5.301, 16.475], [-15.843, 8.213, 16.506], [-11.508, 8.192, 16.475], [-7.182, 8.21, 16.524], [-2.877, 8.157, 16.416], [-13.66, 6.734, 16.488], [-9.36, 6.732, 16.491], [-4.998, 6.776, 16.46], [-18.01, 6.776, 16.462], [-13.636, 3.886, 16.462], [-9.387, 3.886, 16.46], [-5.025, 3.842, 16.491], [-17.986, 3.843, 16.488], [-13.665, 5.307, 18.565], [-9.35, 5.307, 18.565], [-5.035, 5.307, 18.565], [-17.981, 5.307, 18.565], [-13.665, 8.198, 18.565], [-9.35, 8.198, 18.565], [-5.035, 8.198, 18.565], [-17.981, 8.198, 18.565], [-15.823, 6.752, 18.565], [-11.508, 6.752, 18.565], [-7.192, 6.752, 18.565], [-2.877, 6.752, 18.565], [-15.823, 3.862, 18.565], [-11.508, 3.862, 18.565], [-7.192, 3.862, 18.565], [-2.877, 3.862, 18.565], [-15.823, 5.307, 20.647], [-11.508, 5.307, 20.647], [-7.192, 5.307, 20.647], [-2.877, 5.307, 20.647], [-15.823, 8.198, 20.647], [-11.508, 8.198, 20.647], [-7.192, 8.198, 20.647], [-2.877, 8.198, 20.647], [-13.665, 6.752, 20.647], [-9.35, 6.752, 20.647], [-5.035, 6.752, 20.647], [-17.981, 6.752, 20.647], [-13.665, 3.862, 20.647], [-9.35, 3.862, 20.647], [-5.035, 3.862, 20.647], [-17.981, 3.862, 20.647]]}, "run_times": ["search of a film's placings with PET-MAD (124 atoms): 305 s on 16 vCPUs (AMD EPYC).", "r²SCAN+rVV10 relaxation of a slab in our DFT code (124 atoms): 1,587 s on 60 vCPUs (Intel Xeon).", "r²SCAN+rVV10 relaxation of a slab in our DFT code, 5 runs (60 to 64 atoms): 69 to 730 s each on 16 vCPUs (AMD EPYC, Intel Xeon).", "r²SCAN+rVV10 levels of a slab in our DFT code (124 atoms): 149 s on 60 vCPUs (AMD EPYC)."]}